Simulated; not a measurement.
{"material": "amorphous Ge₄₄Si₂₆Se₃₀", "family": "infrared chalcogenide glasses", "design": {"base": "Ge", "second": "Se", "second_percent": 30, "third": "Si", "third_percent": 26, "fourth": null, "fourth_percent": 0}, "nominal_atomic_percent": {"Ge": 44.0, "Se": 30.0, "Si": 26.0}, "method": "One cell of this glass, which learned potentials quenched from the melt and DFT then relaxed. One cell's values scatter about the glass's. The melts were cooled under a load, which was chosen to bring six trial glasses near their measured densities. So fast a quench leaves more disorder than a real glass has, and the composition may really crystallise or unmix. VASP then calculated the cells in r²SCAN+rVV10 at one k-point, without spin. A cell counts as relaxed if no force is over 0.15 eV/Å. A learned potential proposes how the ions follow a strain or a field, and directions in which it slides are pinned. That can leave one cell's modulus a fifth too high. The moduli are Voigt's averages, an upper bound. Neighbours are counted within 0.4 Å of the sum of their covalent radii but not across four-membered rings, and their means are over the atoms. The mean bond length averages each kind of bond's median. The formation energy is from the elements' crystals and molecules, whose runs had their own cutoff and k-meshes, with no correction. The electrons' responses are plain r²SCAN's. The spectrum is of independent electrons on a finer mesh, with the empty bands raised by HSE06's shift. Tauc's line is fitted where α is 100,000 to 400,000 per cm. The index is at 1550 nm, from that spectrum alone. The index leaves out the defects' absorption, below the Tauc gap or under 0.25 eV in r²SCAN. A nearly gapless cell's index can be a fifth from the others'.", "check_against_measurements": {"summary": "Against measurements on chalcogenide films and glasses, this method's mean error, and its root-mean-square error in a change, were: density 3% low and 4% (32 cases, and 1 with no value); Young's modulus 14% low and 20% (32 cases); index 7% high and 11% (18 cases); dielectric constant κ 4% high and 24% (8 cases, and 2 with no value); Tauc gap 22% low and 29% (27 cases). Over amorphous materials of all sorts, they were 1% high and 2% for 50 bond lengths, and 1% high and 13% for 53 coordination numbers. Between like materials the Tauc gap did no better than predicting no change. There were too few cases to judge dielectric constant κ. No formation energy or thermal conductivity was compared.", "properties": {"density": {"bar": "met", "least_change_taken_as_resolved": "10%"}, "Young's modulus": {"bar": "missed, with an error in a change of 20%, against a bar of 13% and 44% for predicting no change", "least_change_taken_as_resolved": "22%"}, "refractive index": {"bar": "missed, with an error in a change of 11%, against a bar of 3.5% and 22% for predicting no change", "least_change_taken_as_resolved": "13%"}, "mean bond length": {"bar": "missed, with an error in a change of 2.7% among films, against a bar of 2% and 22% for predicting no change", "least_change_taken_as_resolved": "4%"}, "mean coordination number": {"bar": "missed, with an error in a change of 13% (15% among films), against a bar of 10% and 69% for predicting no change", "least_change_taken_as_resolved": "17%"}}, "failed": {"Tauc gap, between like materials": "an error in a change of 29%, against a bar of 9% and 24% for predicting no change"}}, "atoms_in_the_cell": {"Ge": 44, "Se": 30, "Si": 26}, "density_g_per_cm3": 4.413, "youngs_modulus_gpa": 67.776, "mean_coordination": 3.38, "mean_bond_length_angstrom": 2.423, "formation_energy_ev_per_atom": -0.03, "static_dielectric_constant": 17.493, "refractive_index": 4.084, "tauc_gap_ev": 0.74, "bulk_modulus_gpa": 42.38, "shear_modulus_gpa": 27.474, "electronic_dielectric_constant": 13.133, "hse06_gap_between_levels_at_gamma_ev": 0.762, "failures": [], "structure_from_the_learned_potential": {"cubic_cell_side_angstrom": 13.372, "positions_angstrom": {"Ge": [[2.381, 5.522, 10.01], [10.125, 10.605, 11.811], [10.176, 7.12, 2.084], [12.06, 8.65, 1.826], [9.753, 12.168, 7.303], [9.541, 11.668, 0.65], [8.36, 4.664, 10.596], [6.652, 5.984, 9.249], [11.578, 3.51, 2.52], [10.749, 0.928, 6.659], [0.392, 5.261, 8.657], [12.082, 6.612, 10.026], [1.072, 6.769, 6.803], [9.538, 3.695, 3.848], [10.026, 0.617, 0.241], [6.284, 0.948, 7.513], [1.091, 2.542, 5.579], [12.565, 10.246, 11.415], [0.429, 7.844, 3.289], [7.499, 11.843, 2.129], [10.874, 6.543, 5.934], [5.508, 1.445, 0.022], [3.404, 11.016, 4.061], [5.531, 7.29, 11.094], [9.109, 11.955, 9.808], [4.468, 4.93, 8.757], [7.824, 2.361, 2.705], [9.609, 6.8, 10.44], [13.185, 8.434, 13.032], [5.594, 10.386, 13.323], [10.744, 5.115, 0.746], [8.518, 4.407, 13.122], [2.198, 7.736, 0.016], [1.136, 12.056, 11.804], [7.974, 2.027, 0.203], [13.366, 4.219, 4.059], [11.18, 10.895, 2.39], [6.763, 9.503, 1.972], [6.739, 9.454, 11.393], [7.679, 12.753, 6.154], [5.509, 12.615, 0.996], [4.5, 9.105, 2.958], [10.759, 8.463, 7.566], [4.03, 3.064, 1.354]], "Se": [[6.411, 10.801, 5.696], [1.906, 11.261, 0.872], [11.457, 3.247, 11.525], [8.395, 0.146, 3.78], [4.57, 0.781, 5.647], [2.76, 9.652, 10.558], [5.665, 3.343, 3.426], [7.348, 3.1, 6.835], [1.992, 1.558, 8.833], [6.844, 11.084, 9.647], [5.166, 6.034, 13.171], [3.944, 0.5, 11.726], [5.275, 2.961, 9.804], [12.518, 6.141, 12.455], [0.654, 12.621, 6.587], [12.146, 13.36, 9.98], [4.008, 4.473, 6.458], [4.537, 8.152, 7.353], [2.633, 1.301, 2.486], [8.412, 0.927, 10.386], [8.613, 7.918, 8.531], [1.035, 10.136, 4.084], [10.682, 4.547, 7.295], [7.267, 6.663, 4.816], [1.36, 4.524, 2.059], [2.203, 3.921, 11.799], [0.133, 0.924, 13.345], [3.625, 11.724, 8.109], [9.75, 10.099, 4.203], [12.543, 13.087, 3.263]], "Si": [[0.755, 8.989, 7.644], [11.853, 1.265, 1.685], [10.894, 10.399, 6.163], [3.234, 2.323, 10.565], [13.034, 6.394, 4.988], [11.674, 1.046, 11.946], [0.283, 2.946, 7.95], [4.449, 11.947, 5.992], [9.484, 2.909, 6.105], [4.011, 6.856, 3.647], [3.352, 6.612, 6.008], [2.197, 6.628, 2.161], [8.295, 7.957, 0.926], [3.13, 7.458, 11.2], [12.762, 0.801, 5.396], [3.412, 12.589, 2.182], [3.512, 9.546, 0.77], [9.8, 2.74, 9.923], [9.373, 6.096, 4.119], [8.879, 8.562, 12.051], [13.258, 10.541, 6.128], [2.941, 9.568, 8.247], [11.629, 1.878, 8.63], [12.517, 8.881, 9.346], [7.096, 5.958, 0.975], [6.058, 5.67, 3.132]]}}, "structure_relaxed_by_dft": {"cubic_cell_side_angstrom": 13.33, "positions_angstrom": {"Ge": [[2.366, 5.455, 10.033], [10.047, 10.523, 11.731], [10.114, 7.03, 2.061], [11.924, 8.604, 1.771], [9.803, 12.105, 7.28], [9.529, 11.56, 0.602], [8.192, 4.652, 10.486], [6.621, 6.053, 8.991], [11.536, 3.505, 2.463], [10.774, 0.931, 6.618], [0.38, 5.281, 8.682], [12.024, 6.573, 10.036], [1.068, 6.746, 6.77], [9.489, 3.676, 3.823], [10.003, 0.582, 0.262], [6.348, 0.868, 7.518], [1.137, 2.669, 5.69], [12.51, 10.192, 11.369], [0.32, 7.831, 3.242], [7.519, 11.795, 2.047], [10.798, 6.568, 5.933], [5.429, 1.444, 13.244], [3.388, 10.967, 4.07], [5.493, 7.211, 10.951], [9.029, 11.85, 9.774], [4.469, 4.84, 8.84], [7.761, 2.326, 2.69], [9.508, 6.79, 10.351], [13.113, 8.376, 12.998], [5.587, 10.357, 13.299], [10.658, 5.056, 0.682], [8.451, 4.36, 13.032], [2.162, 7.706, 0.027], [1.098, 12.094, 11.764], [7.943, 1.992, 0.199], [13.263, 4.175, 4.092], [11.407, 10.971, 2.137], [6.737, 9.481, 2.023], [6.652, 9.381, 11.363], [7.737, 12.699, 6.08], [5.489, 12.602, 0.995], [4.466, 9.061, 2.963], [10.827, 8.541, 7.504], [3.974, 3.04, 1.33]], "Se": [[6.464, 10.722, 5.717], [1.871, 11.244, 0.874], [11.405, 3.239, 11.502], [8.493, 0.106, 3.686], [4.637, 0.753, 5.648], [2.838, 9.663, 10.566], [5.592, 3.305, 3.444], [7.346, 3.065, 6.863], [1.886, 1.538, 8.787], [6.7, 11.11, 9.708], [5.097, 5.931, 13.044], [3.734, 0.356, 11.744], [5.169, 2.793, 9.818], [12.586, 6.051, 12.426], [0.798, 12.647, 6.533], [12.058, 13.315, 9.93], [4.025, 4.425, 6.491], [4.572, 8.116, 7.32], [2.614, 1.3, 2.571], [8.35, 0.908, 10.421], [8.777, 8.415, 8.633], [1.011, 10.143, 4.005], [10.594, 4.574, 7.309], [7.183, 6.606, 4.803], [1.345, 4.462, 2.096], [2.141, 3.839, 11.822], [0.173, 0.969, 13.319], [3.643, 11.699, 8.088], [9.905, 10.264, 4.048], [12.62, 13.167, 3.385]], "Si": [[0.83, 8.984, 7.619], [11.844, 1.231, 1.727], [11.0, 10.431, 6.037], [3.115, 2.21, 10.557], [12.945, 6.373, 4.962], [11.655, 1.044, 11.927], [0.226, 3.008, 7.981], [4.496, 11.878, 5.978], [9.466, 2.892, 6.106], [3.954, 6.808, 3.624], [3.365, 6.543, 6.012], [2.103, 6.591, 2.178], [8.223, 7.906, 0.945], [3.107, 7.43, 11.172], [12.837, 0.918, 5.428], [3.388, 12.56, 2.201], [3.486, 9.524, 0.763], [9.718, 2.727, 9.924], [9.301, 6.072, 4.115], [8.801, 8.486, 12.027], [0.013, 10.566, 6.083], [3.0, 9.537, 8.257], [11.551, 1.904, 8.623], [12.552, 8.818, 9.301], [7.008, 5.9, 0.92], [5.995, 5.604, 3.092]]}}, "run_times": ["melt and quench on a learned NEP in LAMMPS, and an anneal on PET-MAD-S 1.6, 6 runs (100 atoms): 958 to 1,018 s each on 4 vCPUs (Intel Xeon).", "r²SCAN+rVV10 relaxation in VASP, 6 runs (100 atoms): 232 to 1,018 s each on 16 vCPUs (AMD EPYC, Intel Xeon).", "r²SCAN response to a field in VASP, 4 runs (100 atoms): 897 to 2,102 s each on 16 vCPUs (AMD EPYC, Intel Xeon).", "r²SCAN+rVV10 force constants in VASP, 4 runs (100 atoms): 338 to 516 s each on 16 vCPUs (AMD EPYC, Intel Xeon).", "r²SCAN+rVV10 elastic constants in VASP, 6 runs (100 atoms): 521 to 892 s each on 16 vCPUs (AMD EPYC, Intel Xeon).", "HSE06 levels in VASP, 4 runs (100 atoms): 95 to 151 s each on 16 vCPUs (AMD EPYC, Intel Xeon).", "r²SCAN optical spectrum in VASP, 4 runs (100 atoms): 311 to 354 s each on 16 vCPUs (AMD EPYC, Intel Xeon)."]}